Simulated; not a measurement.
{"material": "amorphous Si₂N₂O", "defect": "interstitial N", "method": "These results are calculated by density functional theory, in the hybrid HSE06 unless a key names another functional. The film is modelled by 6 periodic cells, with no surface, which were chosen from 32 for a low energy, a wide gap and few dangling bonds. First the learned potential PET-MAD-S 1.6 quenched 1 from the melt at about 60 K/ps, with springs to keep hot anions from pairing; learned NEP potentials quenched 5 from the melt at about 4 K/ps and a chosen density, with springs against gas molecules, and the learned PET-MAD-S 1.6 annealed those. r²SCAN then aged each by keeping whichever of over 100 local disturbances lowered it, and r²SCAN+rVV10 relaxed it to zero stress. Plain r²SCAN then relaxed its atoms once more. Each site is a random hollow of a cell. The film only relaxes about the defect, and isn't melted or annealed with it. The search can move the defect by a bond or more, and to another place at each charge. Our plane-wave PAW DFT code relaxed each charge at fixed volume and spin, first in r²SCAN (500 eV) from distorted starts and from the neighbouring charges' structures, and then in HSE06 (450 eV) from the best of those, at the k-point (¼, ¼, ¼), with Γ too for the band edges. Spin–orbit coupling and zero-point motion are left out. Charged cells have Kumagai and Oba's correction, and vertical levels that of Gake et al., both in our own code, with the film's dielectric constants from perturbation theory in r²SCAN, at Γ in one to three of its cells.", "known_error": "In our tests, mostly on vacancies, H and main-group guests in oxides and nitrides, a site's thermodynamic level in HSE06 moved by 0.05 eV in VASP at the same structures (root mean square), by 0.2 in a cell four times as large, and by 0.2 with 60% more starts, which moved a mean of six sites by 0.1. Most hardly moved, and a few by 1 eV or more. Those starts moved HSE06's vertical levels by 0.4 eV, and formation energies in both HSE06 and r²SCAN by 0.2, apart from two sites in Si₃N₄. Where we compared them, HSE06's gaps of such cells lay from about 1.5 eV under measured ones (SiO₂ and AlN) to about 1 over (Nb₂O₅), so whether a level near an edge is in a real film's gap isn't settled.", "check_against_measurements": "We found no measured level of an identified defect in an amorphous nitride. In HSE06, eleven vertical levels in amorphous oxides were 0.9 eV from measured absorption, photoemission and detrapping energies (root mean square), which misses our bar of 0.6, though an absorption also has the attraction that these leave out. The error in a change was 1.2 eV, against 2.1 for predicting none. HSE06's thermodynamic levels in two silicate glasses failed against redox potentials in melts: under 80% of pairs were in order, and changes were worse than predicting none. A melt compensates each charge and these cells don't, and the errors follow the defect's charge, by about 1 eV for each unit.", "definitions": "A level is the Fermi level at which two relaxed charges are equal in energy, whatever barrier lies between them. A vertical level keeps the atoms of its first charge, and has no attraction between electron and hole. Each method's edges are its own highest filled and lowest empty levels of the same cell with nothing added. They can be tail states, and they and the film's own traps can lie on the miscoordinated atoms that a fast quench leaves. U is the level at which a charge gains an electron less that at which it loses one. It is given only at sites where every carrier is on or beside the defect, so its mean needn't be the difference of the mean levels. A carrier counts as spread if under about half of it lies in a sphere of 15 atoms' volume. So small a cell can't hold a shallow, hydrogen-like state. A state with no unpaired electron is spin-restricted. Each method has its own state of each charge, which is the lowest that it found, except that one with a spread carrier has to be 0.7 eV lower to count, and one with a carrier trapped elsewhere 0.5 eV. Charges that weren't tried can be lower, as the film itself can trap further carriers. A bond is any contact within 0.45 Å of the covalent radii's sum that no third atom bridges at over 80°. Formation energies have the Fermi level at the method's own valence edge, and exchange atoms with N₂ molecules. They leave out what the glass itself gained, where undoing the defect shows a gain. An atom's spin or share is that in its Voronoi cell.", "charges_tried": ["+1", "0", "−1", "−2"], "charges_left_out_as_too_large_for_the_cell": ["−3"], "site": "4 of 6", "place_angstrom": [7.19, 1.74, 9.38], "the_host_cells_atoms_by_number_of_bonds_in_r2scan": {"N": {"2": 1, "3": 42, "4": 1}, "O": {"2": 21, "3": 1}, "Si": {"4": 43, "5": 1}}, "structure_before_relaxing_made_from_the_r2scan_host": {"lattice_angstrom": [[10.914, -0.054, 0.13], [-0.053, 10.966, 0.241], [0.13, 0.241, 10.804]], "positions_angstrom": {"N1": [7.07, 7.89, 7.65], "N2": [8.35, 8.56, 3.06], "N3": [9.15, 5.31, 3.82], "N4": [4.66, 2.95, 1.29], "N5": [0.16, 7.31, 9.92], "N6": [0.18, 7.77, 3.77], "N7": [9.4, 1.36, 2.13], "N8": [4.72, 7.59, 9.45], "N9": [7.15, 4.11, 5.3], "N10": [1.96, 6.48, 0.44], "N11": [10.13, 6.5, 1.86], "N12": [2.48, 6.41, 8.42], "N13": [0.32, 10.53, 9.38], "N14": [7.04, 9.57, 5.29], "N15": [10.69, 0.41, 7.08], "N16": [4.58, 2.88, 9.33], "N17": [0.65, 8.8, 1.21], "N18": [1.11, 5.06, 3.79], "N19": [4.57, 0.67, 7.57], "N20": [6.7, 1.43, 5.86], "N21": [6.26, 9.37, 9.93], "N22": [10.74, 10.15, 3.73], "N23": [9.74, 8.45, 8.15], "N24": [2.72, 9.41, 2.91], "N25": [6.81, 4.29, 10.28], "N26": [9.08, 0.67, 4.9], "N27": [0.22, 2.04, 4.36], "N28": [8.83, 8.58, 10.92], "N29": [4.14, 2.86, 6.56], "N30": [2.09, 1.67, 8.58], "N31": [4.63, 4.91, 4.65], "N32": [6.81, 4.12, 2.55], "N33": [9.22, 5.74, 6.67], "N34": [9.28, 2.9, 6.58], "N35": [4.42, 7.42, 1.33], "N36": [1.86, 0.17, 0.3], "N37": [9.03, 4.03, 0.93], "N38": [4.16, 11.0, 5.42], "N39": [3.83, 0.69, 2.48], "N40": [4.1, 5.25, 10.42], "N41": [7.07, 0.14, 3.15], "N42": [5.15, 9.08, 3.41], "N43": [2.75, 3.19, 3.56], "N44": [4.99, 5.14, 7.8], "O45": [4.12, 9.87, 0.55], "O46": [9.26, 8.27, 5.68], "O47": [2.71, 5.19, 6.16], "O48": [7.08, 1.91, 0.96], "O49": [8.5, 10.62, 9.13], "O50": [2.2, 10.32, 7.25], "O51": [0.53, 4.55, 7.42], "O52": [0.39, 3.21, 2.02], "O53": [0.66, 7.03, 6.59], "O54": [3.16, 6.91, 3.8], "O55": [2.4, 3.08, 10.89], "O56": [7.64, 10.5, 0.95], "O57": [7.62, 6.35, 1.67], "O58": [9.33, 3.99, 8.99], "O59": [6.92, 3.19, 7.84], "O60": [5.27, 2.46, 3.88], "O61": [7.24, 6.82, 5.12], "O62": [8.61, 6.26, 9.69], "O63": [4.64, 9.01, 7.33], "O64": [10.91, 2.27, 10.65], "O65": [2.31, 8.95, 9.78], "O66": [3.49, 5.1, 2.18], "Si67": [10.14, 1.57, 5.9], "Si68": [4.92, 8.69, 10.79], "Si69": [10.18, 0.81, 3.57], "Si70": [3.12, 10.66, 1.51], "Si71": [9.83, 4.28, 7.47], "Si72": [10.1, 2.67, 1.21], "Si73": [4.06, 10.4, 3.85], "Si74": [8.49, 4.71, 10.17], "Si75": [4.24, 4.56, 6.29], "Si76": [7.34, 8.14, 6.09], "Si77": [5.95, 3.99, 4.05], "Si78": [0.45, 7.12, 0.78], "Si79": [3.76, 2.05, 8.1], "Si80": [3.02, 5.13, 3.75], "Si81": [7.46, 0.29, 4.84], "Si82": [9.49, 7.61, 9.65], "Si83": [1.08, 3.31, 3.5], "Si84": [1.27, 9.93, 10.63], "Si85": [4.96, 1.43, 6.0], "Si86": [6.85, 9.4, 3.58], "Si87": [3.91, 3.59, 10.72], "Si88": [3.82, 10.33, 7.02], "Si89": [7.53, 2.85, 6.39], "Si90": [4.01, 2.37, 2.79], "Si91": [1.83, 7.37, 9.63], "Si92": [4.12, 6.09, 8.93], "Si93": [8.19, 5.49, 5.26], "Si94": [9.91, 10.19, 8.44], "Si95": [7.82, 0.76, 1.75], "Si96": [9.74, 8.76, 4.12], "Si97": [0.96, 9.08, 2.88], "Si98": [5.79, 8.5, 8.45], "Si99": [8.3, 4.97, 2.28], "Si100": [8.69, 7.56, 1.66], "Si101": [5.88, 3.93, 8.82], "Si102": [3.5, 6.02, 0.91], "Si103": [1.57, 5.78, 7.13], "Si104": [6.31, 3.32, 1.07], "Si105": [1.55, 1.88, 10.25], "Si106": [3.93, 7.98, 2.88], "Si107": [10.0, 7.32, 6.88], "Si108": [7.79, 9.88, 10.4], "Si109": [1.26, 0.34, 7.84], "Si110": [10.73, 6.05, 3.49], "N111": [7.19, 1.74, 9.38]}}, "gap_in_hse06_ev": 4.78, "gap_in_r2scan_ev": 3.81, "levels": [{"charges": "+1/0", "above_valence_edge_in_hse06_ev": 1.37, "below_conduction_edge_in_hse06_ev": 3.41, "above_valence_edge_in_r2scan_ev": 0.78}, {"charges": "0/−1", "above_valence_edge_in_hse06_ev": 1.39, "below_conduction_edge_in_hse06_ev": 3.39, "above_valence_edge_in_r2scan_ev": 0.62}, {"charges": "−1/−2", "above_valence_edge_in_hse06_ev": 1.92, "below_conduction_edge_in_hse06_ev": 2.86, "above_valence_edge_in_r2scan_ev": 1.03}], "vertical_levels": [{"from_charge": "+1", "to_charge": "0", "above_valence_edge_in_hse06_ev": 3.28, "below_conduction_edge_in_hse06_ev": 1.5}, {"from_charge": "0", "to_charge": "+1", "above_valence_edge_in_hse06_ev": -0.52, "below_conduction_edge_in_hse06_ev": 5.3, "notes_on_hse06": ["Here it lies within the valence band."]}, {"from_charge": "0", "to_charge": "−1", "above_valence_edge_in_hse06_ev": 3.73, "below_conduction_edge_in_hse06_ev": 1.05}], "u_by_charge_in_hse06_ev": {"0": 0.02, "−1": 0.53}, "states_in_hse06": [{"charge": "+1", "unpaired_electrons": 0, "carriers": "on or beside the defect", "lowest_of_the_charges_tried_at_fermi_levels": "below 1.37 eV", "formation_energy_in_hse06_ev": 1.29, "formation_energy_in_r2scan_ev": 1.75, "correction_included_in_hse06_ev": 0.35, "bonds_of_the_added_N": "N at 1.26, Si at 1.78, Si at 1.88 Å", "N_atoms_that_moved_over_1.2_angstrom_and_may_have_moved_the_defect": 1, "new_bonds_between_anions": ["N21–N111 at 1.26 Å"], "unpaired_electrons_tried_in_either_method": [0, 2], "starts": {"HSE06": 1, "r²SCAN": 31}, "largest_force_ev_per_angstrom": 0.028, "relaxed_positions_of_atoms_that_moved_over_0.15_angstrom": {"N1": [6.81, 7.71, 7.46], "N21": [6.26, 9.71, 8.81], "O49": [8.62, 10.73, 9.31], "O50": [2.07, 10.4, 7.1], "O56": [7.74, 10.52, 1.12], "O63": [4.24, 8.84, 6.97], "Si88": [3.66, 10.34, 6.84], "Si98": [5.42, 8.38, 7.99], "Si108": [8.01, 9.98, 10.59], "N111": [6.43, -1.47, 9.8]}}, {"charge": "0", "unpaired_electrons": 1, "carriers": "on or beside the defect", "lowest_of_the_charges_tried_at_fermi_levels": "above 1.37 eV and below 1.39 eV", "formation_energy_in_hse06_ev": 2.65, "formation_energy_in_r2scan_ev": 2.53, "bonds_of_the_added_N": "N at 1.34, Si at 1.70 Å", "N_atoms_that_moved_over_1.2_angstrom_and_may_have_moved_the_defect": 1, "new_bonds_between_anions": ["N2–N111 at 1.34 Å"], "atoms_with_most_spin": [{"atom": "N111", "spin": 0.59}, {"atom": "N2", "spin": 0.28, "from_the_added_atom_angstrom": 1.3, "bonds": "N at 1.34, Si at 1.72, Si at 1.73 Å"}], "unpaired_electrons_tried_in_either_method": [1, 3], "starts": {"HSE06": 1, "r²SCAN": 34}, "largest_force_ev_per_angstrom": 0.016, "relaxed_positions_of_atoms_that_moved_over_0.15_angstrom": {"N2": [8.65, 8.36, 2.96], "N11": [10.23, 6.36, 1.79], "N39": [3.69, 0.72, 2.52], "N42": [4.85, 9.15, 3.62], "O56": [7.79, 10.51, 0.92], "O57": [7.72, 6.18, 1.53], "Si73": [3.78, 10.46, 3.93], "Si86": [6.47, 9.52, 3.65], "Si100": [8.77, 7.41, 1.54], "N111": [7.54, -2.24, 13.2]}}, {"charge": "−1", "unpaired_electrons": 0, "carriers": "on or beside the defect", "lowest_of_the_charges_tried_at_fermi_levels": "above 1.39 eV and below 1.92 eV", "formation_energy_in_hse06_ev": 4.04, "formation_energy_in_r2scan_ev": 3.15, "correction_included_in_hse06_ev": 0.12, "bonds_of_the_added_N": "N at 1.47, Si at 1.70, Si at 1.76 Å", "N_atoms_that_moved_over_1.2_angstrom_and_may_have_moved_the_defect": 1, "new_bonds_between_anions": ["N35–N111 at 1.47 Å"], "unpaired_electrons_tried_in_either_method": [0, 2], "starts": {"HSE06": 2, "r²SCAN": 34}, "largest_force_ev_per_angstrom": 0.02, "relaxed_positions_of_atoms_that_moved_over_0.15_angstrom": {"N2": [8.04, 8.47, 2.96], "N6": [0.06, 7.66, 3.7], "N10": [2.09, 6.68, 0.45], "N11": [10.51, 5.82, 1.9], "N17": [0.51, 8.69, 1.21], "N18": [1.16, 4.88, 4.02], "N21": [6.12, 9.75, 9.6], "N22": [10.54, 10.01, 3.67], "N27": [0.24, 1.88, 4.34], "N28": [8.48, 8.61, 10.72], "N32": [6.96, 4.25, 2.55], "N35": [4.7, 7.18, 1.73], "N37": [9.06, 3.89, 0.87], "N42": [4.99, 9.09, 3.59], "O45": [3.98, 9.67, 0.61], "O49": [8.5, 10.73, 8.94], "O54": [3.03, 6.85, 3.9], "O56": [7.58, 10.6, 0.77], "O57": [7.97, 6.23, 1.4], "O66": [3.25, 5.1, 2.18], "Si68": [5.15, 8.88, 10.69], "Si78": [0.43, 6.93, 0.86], "Si86": [6.7, 9.4, 3.6], "Si96": [9.55, 8.58, 3.96], "Si97": [0.83, 8.99, 2.87], "Si98": [5.72, 8.61, 8.33], "Si99": [8.69, 5.03, 2.21], "Si100": [7.6, 7.76, 1.38], "Si106": [3.87, 7.92, 3.07], "Si108": [7.69, 10.05, 10.17], "Si110": [10.84, 5.87, 3.55], "N111": [6.04, -2.81, 11.74]}}, {"charge": "−2", "unpaired_electrons": 1, "carriers": "on or beside the defect", "lowest_of_the_charges_tried_at_fermi_levels": "above 1.92 eV", "formation_energy_in_hse06_ev": 5.95, "formation_energy_in_r2scan_ev": 4.18, "correction_included_in_hse06_ev": 0.79, "bonds_of_the_added_N": "Si at 1.75, Si at 1.84, Si at 1.95 Å", "N_atoms_that_moved_over_1.2_angstrom_and_may_have_moved_the_defect": 1, "atoms_with_most_spin": [{"atom": "N111", "spin": 0.71}, {"atom": "N35", "spin": 0.13, "from_the_added_atom_angstrom": 2.4, "bonds": "Si at 1.71, Si at 1.71, Si at 1.81 Å"}], "unpaired_electrons_tried_in_either_method": [1], "starts": {"HSE06": 1, "r²SCAN": 25}, "largest_force_ev_per_angstrom": 0.039, "relaxed_positions_of_atoms_that_moved_over_0.15_angstrom": {"N1": [7.03, 8.06, 7.6], "N8": [4.89, 7.61, 9.6], "N11": [10.37, 5.93, 1.91], "N14": [6.99, 9.55, 5.11], "N17": [0.5, 8.68, 1.18], "N18": [1.15, 4.94, 3.97], "N21": [6.17, 9.65, 9.79], "N28": [8.71, 8.69, 10.7], "N32": [6.94, 4.3, 2.53], "N35": [4.3, 7.43, 1.43], "N41": [7.04, 0.1, 2.99], "N42": [4.93, 9.06, 3.61], "O49": [8.48, 10.71, 8.86], "O55": [2.5, 2.96, 10.96], "O56": [7.85, 10.73, 0.67], "O57": [7.84, 6.35, 1.42], "Si68": [5.19, 8.78, 11.03], "Si78": [0.34, 6.94, 0.8], "Si81": [7.42, 0.24, 4.7], "Si86": [6.68, 9.34, 3.32], "Si96": [9.67, 8.65, 4.04], "Si99": [8.64, 5.13, 2.19], "Si100": [7.96, 7.94, 1.43], "Si104": [6.39, 3.44, 1.11], "Si106": [3.79, 7.97, 2.97], "Si108": [7.75, 10.05, 10.17], "Si110": [10.81, 5.93, 3.55], "N111": [6.56, -2.05, 12.07]}}]}